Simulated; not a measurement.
{"formula": "Tl3SmSb2Se6", "space_group": "C2/m", "property": "Mössbauer parameters", "of": {"nucleus": "121Sb"}, "method": {"name": "r²SCAN+rVV10", "program": "our DFT code", "known_error": "In our tests its isomer shifts missed 16 measured ones by 0.5 mm/s on average, and its quadrupole couplings missed 83 measured ones of various elements, three of them Sb's, by 10% in the median."}, "notes": ["The parameters are for atoms at rest. Velocities are for the γ ray of 37.13 keV. The coupling is eQVzz, for the ground level's tabulated quadrupole moment Q of −543 mb (Stone, IAEA, INDC(NDS)-0833, 2021).", "The isomer shift is against InSb, from the density at the nucleus by a straight line that is fitted to the measured shifts of 16 sites. In our tests that line put InSb itself at +0.47 mm/s, and not at zero. How well it ranks similar crystals hasn't been tested. Any hyperfine field from the 4f moments of Sm is left out.", "Spin–orbit coupling is left out, which can move the gradients at and beside Tl and Sb. In our tests it moved some heavy elements' by next to nothing, and Bi's in Bi₂Se₃ by over half.", "The remaining notes are on the crystal's structure and ground state.", "Sm is calculated as trivalent, with its 4f electrons held in the core, so their moment and levels are left out. Its PAW file is pslibrary's, regenerated with an added f projector that was set by agreement with VASP.", "Sm's empty 4f level may really lie below the conduction band, and narrow the gap.", "Without spin–orbit coupling, a narrow gap in r²SCAN+rVV10 of a compound of Sb, Te, Hg or Tl can be too wide as well as too narrow.", "With spin–orbit coupling a gap in r²SCAN+rVV10 is usually too narrow, so it needn't be nearer the real one than the gap without.", "The ground state's values with spin–orbit coupling are our DFT code's without it, plus the changes that VASP finds in r²SCAN, since our DFT code can't add it with our PAW files that hold 4f electrons in the core."], "caution": "The crystal's structure or ground state is in some doubt; see the notes after the results.", "structure": {"cell": {"a": 7.254, "b": 12.558, "c": 7.942, "beta": 107.7}, "sites": [["Tl", "2a", 0, 0, 0], ["Tl", "4g", 0, 0.3362, 0], ["Sm", "2d", 0, 0.5, 0.5], ["Sb", "4h", 0, 0.1665, 0.5], ["Se", "4i", 0.2315, 0, 0.7084], ["Se", "8j", 0.2397, 0.3314, 0.7123]], "relaxed_in": "r²SCAN+rVV10", "starting_structure": "a calculated one from the Alexandria database"}, "values": {"sites": {"Sb": {"isomer_shift_mm_per_s": -7.83, "quadrupole_coupling_mm_per_s": 0.86, "Vzz_1e21_V_per_m2": -1.96, "asymmetry": 0.2, "Vzz_axis": "at 55° to its shortest bond (to Se)"}}}, "ground_state": {"method": "r²SCAN+rVV10", "program": "our DFT code", "energy_above_hull_meV_per_atom": 6, "magnetic_order_without_4f_moments": "none"}, "notes_on_the_results": {"notes": ["By Löwdin's projections, Sb's valence shell holds 1.94 s and 2.38 p electrons, of which the p orbital along the axis of Vzz holds 0.80 electrons, and the two across it 0.79 each on average. These counts move charge from anions to cations, so they compare only between sites with like neighbours, and to about 0.03 electron. In our tests an imbalance of under 0.2 electron followed the gradient poorly. In a few test crystals an s electron was worth about −19 mm/s of shift, and a p electron +1.", "The remaining notes are on the crystal's structure and ground state.", "The ground state's band edges weren't searched for again with spin–orbit coupling, so its gap with that may be too wide."]}, "run_times": {"this_property": ["Our DFT code, r²SCAN+rVV10 single point with electric field gradients (12 atoms, 5×5×5 k-mesh): 17 s on 16 vCPUs (Intel Xeon).", "Our DFT code, r²SCAN+rVV10 single point (12 atoms, 5×5×5 k-mesh): 10 s on 16 vCPUs (AMD EPYC).", "Together these used 7.2 vCPU-minutes."]}}